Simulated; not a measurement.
{"formula": "Mg14NiAlO16", "space_group": "Pmmm", "property": "infrared spectrum", "method": {"name": "r²SCAN+U (U = 2.4 eV on Ni), from the harmonic vibrations at Γ and the Born charges, with those charges from Berry phases, and with the electronic permittivity in HSE06", "program": "dft", "known_error": "In our tests of r²SCAN on 200 measured infrared and Raman lines of 41 crystals, half of the frequencies were within 1.6% and nine in ten within 7%, soft ones worst, but no intensity was compared with a measurement; none of those tests was on a magnet."}, "notes": ["In our tests HSE06's electronic permittivity was 5% below the measured one in MnO, and 7 to 25% below PBEsol+U's in four oxides.", "By symmetry, the optical modes are 12Ag + 6B1g + 6B2g + 12B3g, seen in Raman spectra alone; 19B1u + 19B2u + 17B3u, seen in infrared spectra alone; and 2Au, seen in neither.", "Only a few kinds of bond are examined in naming a mode's motion, so it may also stretch others.", "The lines are at their harmonic, transverse frequencies. Stability away from Γ wasn't calculated. Intensities are areas, averaged over directions and for a mole of the formula as it's written. A relative one has the largest as 100, and is null where symmetry forbids the line. Brackets give the direction of the field that is absorbed. Only the main shares of the kinetic energy are given.", "The remaining notes are on the crystal's structure and ground state.", "In our tests on oxides, the gap in r²SCAN with a U missed measured ones by 0.5 eV on average, and was about as often too wide as too narrow.", "r²SCAN+U can choose the wrong magnetic order, or give one to a crystal that really has none."], "caution": "Some of these results are doubtful; see the notes after them.", "structure": {"cell": {"a": 4.169, "b": 8.341, "c": 8.534}, "sites": [["Mg", "1a", 0, 0, 0], ["Mg", "1c", 0, 0, 0.5], ["Mg", "2o", 0.5, 0.2537, 0], ["Mg", "2p", 0.5, 0.25, 0.5], ["Mg", "2s", 0.5, 0, 0.2481], ["Mg", "2t", 0.5, 0.5, 0.245], ["Mg", "4u", 0, 0.2534, 0.2458], ["Ni", "1e", 0, 0.5, 0], ["Al", "1g", 0, 0.5, 0.5], ["O", "1b", 0.5, 0, 0], ["O", "1d", 0.5, 0, 0.5], ["O", "1f", 0.5, 0.5, 0], ["O", "1h", 0.5, 0.5, 0.5], ["O", "2m", 0, 0.2439, 0], ["O", "2n", 0, 0.2606, 0.5], ["O", "2q", 0, 0, 0.254], ["O", "2r", 0, 0.5, 0.2883], ["O", "4v", 0.5, 0.2512, 0.2504]], "relaxed_in": "r²SCAN+U (U = 2.4 eV on Ni)", "starting_structure": "a calculated one from the Materials Project"}, "values": {"infrared_active_lines": 55, "strongest_line_cm-1": 434, "its_intensity_km_per_mol": 3749, "total_intensity_km_per_mol": 19568, "highest_polar_longitudinal_frequency_cm-1": 797, "lines": [{"frequency_cm-1": 73, "symmetry": "B3u (∥ a)", "relative_intensity": 25, "raman_active": false, "kinetic_energy": "Al 70%, O 28%", "motion": "stretches Al–O"}, {"frequency_cm-1": 131, "symmetry": "B3u (∥ a)", "relative_intensity": 0, "raman_active": false, "kinetic_energy": "Ni 73%, O 17%"}, {"frequency_cm-1": 144, "symmetry": "B2u (∥ b)", "relative_intensity": 0, "raman_active": false, "kinetic_energy": "Ni 73%"}, {"frequency_cm-1": 158, "symmetry": "B1u (∥ c)", "relative_intensity": 0, "raman_active": false, "kinetic_energy": "Ni 85%"}, {"frequency_cm-1": 192, "symmetry": "B3g", "relative_intensity": null, "raman_active": true, "kinetic_energy": "Mg 71%, O 29%"}, {"frequency_cm-1": 212, "symmetry": "B2g", "relative_intensity": null, "raman_active": true, "kinetic_energy": "Mg 73%, O 27%"}, {"frequency_cm-1": 222, "symmetry": "B1g", "relative_intensity": null, "raman_active": true, "kinetic_energy": "Mg 71%, O 29%"}, {"frequency_cm-1": 222, "symmetry": "B3u (∥ a)", "relative_intensity": 1, "raman_active": false, "kinetic_energy": "Mg 58%, O 37%"}, {"frequency_cm-1": 222, "symmetry": "B1u (∥ c)", "relative_intensity": 3, "raman_active": false, "kinetic_energy": "Mg 57%, O 31%"}, {"frequency_cm-1": 224, "symmetry": "B3g", "relative_intensity": null, "raman_active": true, "kinetic_energy": "Mg 77%, O 23%"}, {"frequency_cm-1": 231, "symmetry": "B2u (∥ b)", "relative_intensity": 2, "raman_active": false, "kinetic_energy": "Mg 78%"}, {"frequency_cm-1": 252, "symmetry": "B2u (∥ b)", "relative_intensity": 1, "raman_active": false, "kinetic_energy": "Mg 50%, Al 35%"}, {"frequency_cm-1": 253, "symmetry": "B3u (∥ a)", "relative_intensity": 0, "raman_active": false, "kinetic_energy": "Mg 72%, O 24%"}, {"frequency_cm-1": 255, "symmetry": "B1u (∥ c)", "relative_intensity": 0, "raman_active": false, "kinetic_energy": "Mg 80%"}, {"frequency_cm-1": 259, "symmetry": "B3g", "relative_intensity": null, "raman_active": true, "kinetic_energy": "Mg 89%"}, {"frequency_cm-1": 261, "symmetry": "Ag", "relative_intensity": null, "raman_active": true, "kinetic_energy": "Mg 94%"}, {"frequency_cm-1": 272, "symmetry": "B1u (∥ c)", "relative_intensity": 1, "raman_active": false, "kinetic_energy": "Mg 82%, O 17%"}, {"frequency_cm-1": 283, "symmetry": "B2u (∥ b)", "relative_intensity": 1, "raman_active": false, "kinetic_energy": "Mg 77%, O 20%"}, {"frequency_cm-1": 285, "symmetry": "B1u (∥ c)", "relative_intensity": 19, "raman_active": false, "kinetic_energy": "Mg 60%, O 34%"}, {"frequency_cm-1": 290, "symmetry": "B3u (∥ a)", "relative_intensity": 0, "raman_active": false, "kinetic_energy": "Mg 82%, O 18%"}, {"frequency_cm-1": 303, "symmetry": "B2u (∥ b)", "relative_intensity": 2, "raman_active": false, "kinetic_energy": "Mg 75%, O 22%"}, {"frequency_cm-1": 307, "symmetry": "Ag", "relative_intensity": null, "raman_active": true, "kinetic_energy": "Mg 73%, O 27%"}, {"frequency_cm-1": 310, "symmetry": "B1u (∥ c)", "relative_intensity": 2, "raman_active": false, "kinetic_energy": "Mg 86%"}, {"frequency_cm-1": 315, "symmetry": "B2g", "relative_intensity": null, "raman_active": true, "kinetic_energy": "Mg 88%"}, {"frequency_cm-1": 316, "symmetry": "Ag", "relative_intensity": null, "raman_active": true, "kinetic_energy": "Mg 89%"}, {"frequency_cm-1": 322, "symmetry": "B1g", "relative_intensity": null, "raman_active": true, "kinetic_energy": "Mg 85%, O 15%"}, {"frequency_cm-1": 324, "symmetry": "B3u (∥ a)", "relative_intensity": 6, "raman_active": false, "kinetic_energy": "Mg 65%, O 30%"}, {"frequency_cm-1": 331, "symmetry": "Au", "relative_intensity": null, "raman_active": false, "kinetic_energy": "Mg 86%"}, {"frequency_cm-1": 336, "symmetry": "Ag", "relative_intensity": null, "raman_active": true, "kinetic_energy": "Mg 77%, O 23%"}, {"frequency_cm-1": 338, "symmetry": "B2u (∥ b)", "relative_intensity": 2, "raman_active": false, "kinetic_energy": "Mg 61%, O 31%"}, {"frequency_cm-1": 338, "symmetry": "B1u (∥ c)", "relative_intensity": 7, "raman_active": false, "kinetic_energy": "Mg 76%, O 23%"}, {"frequency_cm-1": 343, "symmetry": "B3g", "relative_intensity": null, "raman_active": true, "kinetic_energy": "O 63%, Mg 37%"}, {"frequency_cm-1": 350, "symmetry": "B2u (∥ b)", "relative_intensity": 55, "raman_active": false, "kinetic_energy": "O 44%, Mg 44%", "motion": "stretches Al–O"}, {"frequency_cm-1": 354, "symmetry": "Ag", "relative_intensity": null, "raman_active": true, "kinetic_energy": "Mg 96%"}, {"frequency_cm-1": 359, "symmetry": "B3g", "relative_intensity": null, "raman_active": true, "kinetic_energy": "Mg 72%, O 28%"}, {"frequency_cm-1": 362, "symmetry": "B3u (∥ a)", "relative_intensity": 7, "raman_active": false, "kinetic_energy": "Mg 83%"}, {"frequency_cm-1": 363, "symmetry": "B1u (∥ c)", "relative_intensity": 82, "raman_active": false, "kinetic_energy": "O 64%, Mg 35%"}, {"frequency_cm-1": 368, "symmetry": "B2u (∥ b)", "relative_intensity": 0, "raman_active": false, "kinetic_energy": "O 66%, Mg 29%"}, {"frequency_cm-1": 374, "symmetry": "Ag", "relative_intensity": null, "raman_active": true, "kinetic_energy": "O 88%"}, {"frequency_cm-1": 377, "symmetry": "B1u (∥ c)", "relative_intensity": 30, "raman_active": false, "kinetic_energy": "Mg 56%, O 43%"}, {"frequency_cm-1": 379, "symmetry": "B3u (∥ a)", "relative_intensity": 17, "raman_active": false, "kinetic_energy": "Mg 73%, O 20%"}, {"frequency_cm-1": 380, "symmetry": "B3g", "relative_intensity": null, "raman_active": true, "kinetic_energy": "Mg 66%, O 34%"}, {"frequency_cm-1": 384, "symmetry": "B2g", "relative_intensity": null, "raman_active": true, "kinetic_energy": "Mg 95%"}, {"frequency_cm-1": 384, "symmetry": "B1g", "relative_intensity": null, "raman_active": true, "kinetic_energy": "Mg 96%"}, {"frequency_cm-1": 386, "symmetry": "B1u (∥ c)", "relative_intensity": 1, "raman_active": false, "kinetic_energy": "O 59%, Mg 40%"}, {"frequency_cm-1": 386, "symmetry": "B2u (∥ b)", "relative_intensity": 4, "raman_active": false, "kinetic_energy": "Mg 54%, O 32%"}, {"frequency_cm-1": 388, "symmetry": "B3g", "relative_intensity": null, "raman_active": true, "kinetic_energy": "Mg 54%, O 46%"}, {"frequency_cm-1": 399, "symmetry": "B1u (∥ c)", "relative_intensity": 2, "raman_active": false, "kinetic_energy": "Mg 78%, O 22%"}, {"frequency_cm-1": 399, "symmetry": "B2u (∥ b)", "relative_intensity": 25, "raman_active": false, "kinetic_energy": "Mg 56%, O 43%"}, {"frequency_cm-1": 410, "symmetry": "Ag", "relative_intensity": null, "raman_active": true, "kinetic_energy": "Mg 53%, O 47%"}, {"frequency_cm-1": 416, "symmetry": "B1u (∥ c)", "relative_intensity": 0, "raman_active": false, "kinetic_energy": "O 80%, Mg 18%"}, {"frequency_cm-1": 418, "symmetry": "B3g", "relative_intensity": null, "raman_active": true, "kinetic_energy": "Mg 70%, O 30%"}, {"frequency_cm-1": 420, "symmetry": "B1u (∥ c)", "relative_intensity": 0, "raman_active": false, "kinetic_energy": "O 80%, Mg 17%"}, {"frequency_cm-1": 424, "symmetry": "B2u (∥ b)", "relative_intensity": 28, "raman_active": false, "kinetic_energy": "Mg 71%, O 24%"}, {"frequency_cm-1": 426, "symmetry": "B3u (∥ a)", "relative_intensity": 3, "raman_active": false, "kinetic_energy": "Mg 93%"}, {"frequency_cm-1": 429, "symmetry": "B2g", "relative_intensity": null, "raman_active": true, "kinetic_energy": "O 76%, Mg 24%"}, {"frequency_cm-1": 429, "symmetry": "B1u (∥ c)", "relative_intensity": 0, "raman_active": false, "kinetic_energy": "O 92%"}, {"frequency_cm-1": 434, "symmetry": "B3u (∥ a)", "relative_intensity": 100, "raman_active": false, "kinetic_energy": "O 65%, Mg 34%"}, {"frequency_cm-1": 435, "symmetry": "B3g", "relative_intensity": null, "raman_active": true, "kinetic_energy": "O 76%, Mg 24%"}, {"frequency_cm-1": 444, "symmetry": "B2u (∥ b)", "relative_intensity": 0, "raman_active": false, "kinetic_energy": "O 88%"}, {"frequency_cm-1": 447, "symmetry": "Ag", "relative_intensity": null, "raman_active": true, "kinetic_energy": "O 86%"}, {"frequency_cm-1": 448, "symmetry": "B3u (∥ a)", "relative_intensity": 4, "raman_active": false, "kinetic_energy": "O 73%, Mg 25%"}, {"frequency_cm-1": 450, "symmetry": "B1g", "relative_intensity": null, "raman_active": true, "kinetic_energy": "O 71%, Mg 29%"}, {"frequency_cm-1": 456, "symmetry": "B2u (∥ b)", "relative_intensity": 42, "raman_active": false, "kinetic_energy": "O 62%, Mg 37%"}, {"frequency_cm-1": 463, "symmetry": "B1u (∥ c)", "relative_intensity": 3, "raman_active": false, "kinetic_energy": "O 91%"}, {"frequency_cm-1": 464, "symmetry": "B3u (∥ a)", "relative_intensity": 0, "raman_active": false, "kinetic_energy": "O 76%, Mg 21%"}, {"frequency_cm-1": 469, "symmetry": "B2g", "relative_intensity": null, "raman_active": true, "kinetic_energy": "O 84%, Mg 16%"}, {"frequency_cm-1": 472, "symmetry": "B3u (∥ a)", "relative_intensity": 0, "raman_active": false, "kinetic_energy": "O 82%, Mg 16%"}, {"frequency_cm-1": 475, "symmetry": "B2u (∥ b)", "relative_intensity": 2, "raman_active": false, "kinetic_energy": "O 83%, Mg 17%"}, {"frequency_cm-1": 477, "symmetry": "B3u (∥ a)", "relative_intensity": 6, "raman_active": false, "kinetic_energy": "O 85%"}, {"frequency_cm-1": 480, "symmetry": "B3g", "relative_intensity": null, "raman_active": true, "kinetic_energy": "O 93%"}, {"frequency_cm-1": 481, "symmetry": "B1g", "relative_intensity": null, "raman_active": true, "kinetic_energy": "O 85%, Mg 15%"}, {"frequency_cm-1": 483, "symmetry": "B2u (∥ b)", "relative_intensity": 3, "raman_active": false, "kinetic_energy": "O 75%, Mg 24%"}, {"frequency_cm-1": 484, "symmetry": "Au", "relative_intensity": null, "raman_active": false, "kinetic_energy": "O 86%"}, {"frequency_cm-1": 486, "symmetry": "Ag", "relative_intensity": null, "raman_active": true, "kinetic_energy": "O 80%, Mg 20%"}, {"frequency_cm-1": 505, "symmetry": "B3u (∥ a)", "relative_intensity": 0, "raman_active": false, "kinetic_energy": "O 92%"}, {"frequency_cm-1": 517, "symmetry": "B1g", "relative_intensity": null, "raman_active": true, "kinetic_energy": "O 96%"}, {"frequency_cm-1": 518, "symmetry": "B2g", "relative_intensity": null, "raman_active": true, "kinetic_energy": "O 96%"}, {"frequency_cm-1": 524, "symmetry": "B2u (∥ b)", "relative_intensity": 4, "raman_active": false, "kinetic_energy": "O 91%"}, {"frequency_cm-1": 525, "symmetry": "B3g", "relative_intensity": null, "raman_active": true, "kinetic_energy": "O 95%"}, {"frequency_cm-1": 527, "symmetry": "B1u (∥ c)", "relative_intensity": 0, "raman_active": false, "kinetic_energy": "O 95%"}, {"frequency_cm-1": 532, "symmetry": "B3u (∥ a)", "relative_intensity": 2, "raman_active": false, "kinetic_energy": "O 96%"}, {"frequency_cm-1": 564, "symmetry": "B2u (∥ b)", "relative_intensity": 0, "raman_active": false, "kinetic_energy": "O 95%"}, {"frequency_cm-1": 569, "symmetry": "B3u (∥ a)", "relative_intensity": 0, "raman_active": false, "kinetic_energy": "O 97%"}, {"frequency_cm-1": 581, "symmetry": "B2u (∥ b)", "relative_intensity": 0, "raman_active": false, "kinetic_energy": "O 78%, Mg 21%"}, {"frequency_cm-1": 581, "symmetry": "B1u (∥ c)", "relative_intensity": 0, "raman_active": false, "kinetic_energy": "O 87%"}, {"frequency_cm-1": 589, "symmetry": "B3g", "relative_intensity": null, "raman_active": true, "kinetic_energy": "O 74%, Mg 26%"}, {"frequency_cm-1": 603, "symmetry": "Ag", "relative_intensity": null, "raman_active": true, "kinetic_energy": "O 72%, Mg 28%"}, {"frequency_cm-1": 605, "symmetry": "B1u (∥ c)", "relative_intensity": 0, "raman_active": false, "kinetic_energy": "O 73%, Mg 27%"}, {"frequency_cm-1": 635, "symmetry": "Ag", "relative_intensity": null, "raman_active": true, "kinetic_energy": "O 72%, Mg 28%"}, {"frequency_cm-1": 638, "symmetry": "B2u (∥ b)", "relative_intensity": 0, "raman_active": false, "kinetic_energy": "O 70%, Mg 19%"}, {"frequency_cm-1": 671, "symmetry": "Ag", "relative_intensity": null, "raman_active": true, "kinetic_energy": "O 85%"}, {"frequency_cm-1": 720, "symmetry": "B1u (∥ c)", "relative_intensity": 23, "raman_active": false, "kinetic_energy": "Al 57%, O 41%", "motion": "stretches Al–O"}]}, "ground_state": {"method": "r²SCAN+U", "program": "dft", "energy_above_hull_meV_per_atom": 69, "magnetic_order": "antiferromagnetic"}, "notes_on_the_results": {"notes": ["The second strongest line, at 363 cm⁻¹, is 82% as strong as the strongest, so a small error could make them change places.", "The Born charges, as means over directions and each element's atoms, are 2.01 for Mg, 0.87 for Ni, 3.00 for Al and −2.00 for O. A line's dipole needn't follow from the mean Born charges, since their principal values run from −2.52 to −1.50 for O.", "The remaining notes are on the crystal's structure and ground state.", "The lowest calculated mixture of competing phases rests on the fitted energy of Ni, with which that metal's compounds are usually off by 0.1 eV for each of its atoms, and seldom by over 0.3. Alloys and other metal-rich compounds of Ni are left out in r²SCAN+U, and one of them might lower the mixture."]}, "run_times": {"this_property": ["r²SCAN+U finite-difference Γ-point phonons with their ground state (64 atoms, 32 k-points, spin-polarised): 38 min on 16 vCPUs (Intel Xeon).", "r²SCAN+U single point with Berry-phase polarisation, 49 runs (64 atoms, 4×4×4 k-mesh, spin-polarised): 56 s to 8.7 min each on 16 vCPUs, summing to 2.3 h.", "HSE06 single point (64 atoms, 12 k-points, spin-polarised): 25 min on 16 vCPUs (Intel Xeon).", "HSE06 DFPT permittivity and Born charges with their ground state (64 atoms, 12 k-points, further k-points of its own for the field's response, spin-polarised): 35 min on 32 vCPUs (Intel Xeon).", "Together these used 72 vCPU-hours."]}}